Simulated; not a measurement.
{"formula": "KHg2(SO3)Cl3", "space_group": "Cmc2_1", "property": "electronic permittivity and Born charges", "method": {"name": "HSE06 perturbation theory, with the ions held, on the structure from r²SCAN+rVV10", "program": "dft", "known_error": "In our tests of HSE06 on 19 crystals without moments, the electronic permittivity was typically 2% from the measured one, and at worst 35% too low."}, "notes": ["The indices and the reflectance, at normal incidence, hold well below the gap and above the vibrations, and the polarisability is by Clausius and Mossotti's relation. A single permittivity is a mean over directions, and the single index and the reflectance follow from the mean electronic permittivity. The principal indices are listed lowest first, and the birefringence is their spread.", "Tensors have x along a and y in the plane of a and b, and a Born tensor is that of the atom at its site's listed position, with a row for each direction of the field. An element's sites are numbered in the structure's order.", "The structure's stability wasn't tested in HSE06.", "The values leave out spin–orbit coupling.", "The remaining notes are on the crystal's structure and ground state.", "The gap in r²SCAN+rVV10 is typically 20 to 30% too narrow, by our tests."], "structure": {"cell": {"a": 5.812, "b": 21.421, "c": 6.776}, "sites": [["K", "4a", 0, 0.2359, 0], ["Hg", "4a", 0, 0.06, 0.4668], ["Hg", "4a", 0, 0.4001, 0.3641], ["S", "4a", 0, 0.1682, 0.5502], ["Cl", "4a", 0, 0.0522, 0.9426], ["Cl", "4a", 0, 0.3448, 0.6578], ["Cl", "4a", 0, 0.4645, 0.0849], ["O", "4a", 0, 0.2073, 0.3743], ["O", "8b", 0.2092, 0.1775, 0.671]], "relaxed_in": "r²SCAN+rVV10", "starting_structure": "a calculated one from the Materials Project"}, "values": {"electronic_permittivity": 3.16, "refractive_index": 1.78, "principal_refractive_indices": [1.731, 1.77, 1.832], "birefringence": 0.101, "reflectance_below_the_gap": 0.078, "electronic_polarisability_Å3_per_formula_unit": 21.1, "electronic_permittivity_tensor": [[3.0, 0, 0], [0, 3.36, 0], [0, 0, 3.13]], "born_charges_e": [{"site": "K", "mean": 1.41, "tensor": [[1.21, 0, 0], [0, 1.69, -0.02], [0, -0.02, 1.32]]}, {"site": "Hg1", "mean": 1.53, "tensor": [[1.71, 0, 0], [0, 1.53, -0.07], [0, 0.09, 1.35]]}, {"site": "Hg2", "mean": 1.99, "tensor": [[2.08, 0, 0], [0, 1.6, -0.29], [0, -0.04, 2.29]]}, {"site": "S", "mean": 3.16, "tensor": [[2.92, 0, 0], [0, 3.7, 0], [0, -0.07, 2.85]]}, {"site": "Cl1", "mean": -1.26, "tensor": [[-1.11, 0, 0], [0, -1.64, 0.16], [0, 0.36, -1.04]]}, {"site": "Cl2", "mean": -0.86, "tensor": [[-0.63, 0, 0], [0, -0.87, 0.42], [0, 0.3, -1.07]]}, {"site": "Cl3", "mean": -1.03, "tensor": [[-1.39, 0, 0], [0, -0.63, 0.2], [0, 0.32, -1.07]]}, {"site": "O1", "mean": -1.62, "tensor": [[-0.94, 0, 0], [0, -2.15, 0.92], [0, 0.7, -1.76]]}, {"site": "O2", "mean": -1.66, "tensor": [[-1.93, -0.18, -0.74], [-0.38, -1.62, -0.32], [-0.68, -0.09, -1.44]]}]}, "ground_state": {"method": "r²SCAN+rVV10", "program": "dft", "energy_above_hull_meV_per_atom": 55, "magnetic_order": "none"}, "notes_on_the_results": {"notes": ["Light that passes straight through the layers has indices of 1.731 and 1.770, which differ by 0.039."]}, "run_times": {"this_property": ["HSE06 single point (20 atoms, 15 k-points): 24 s on 16 vCPUs (AMD EPYC).", "HSE06 DFPT permittivity and Born charges with their ground state (20 atoms, 15 k-points, further k-points of its own for the field's response): 55 s on 32 vCPUs (AMD EPYC).", "Together these used 36 vCPU-minutes."]}}